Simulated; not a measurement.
{"formula": "BP", "crystal": "BP", "space_group": "F-43m", "property": "how much a point defect lowers the lattice thermal conductivity", "of": {"defect": "Ni on B's site", "site": "4a (0, 0, 0)", "charge": 1, "unpaired_electrons": 0, "guest's_distance_from_that_site_in_r²SCAN_Å": 0.18, "masses_amu": {"Ni": 58.7, "B": 10.8}, "1e20_per_cm3_as_percent_of_the_atoms": 0.12}, "series": ["Defects on B's site in BP, at a charge of +1, as scatterers of heat", "Ni on B's site in BP, at each charge, as a scatterer of heat", "Ni on B's site in different crystals, at a charge of +1, as a scatterer of heat"], "method": {"programs": "VASP 6.6.1 for the forces, phono3py 4.13 for three-phonon scattering and the Boltzmann equation, FourPhonon 1.3 for four-phonon scattering, and our own scripts for the sum over the three lowest branches, isotope scattering (by Tamura's formula), relaxations, force constants and T-matrix", "steps": ["The defect's spin and starting structure were taken from a separate search of ours in VASP, among several structures. By that search's energies in r²SCAN, set against HSE06's band edges, this is its stable charge for Fermi levels from 0 to 0.53 eV above the valence-band top, in a gap of 1.96 eV.", "It was relaxed in r²SCAN in supercells of 64 and 216 sites, and from r²SCAN's structure in HSE06 and in PBEsol in 64, each at that method's own lattice constants, in a uniform background charge. Since one k-point can distort a defect in the small supercell, r²SCAN relaxed it there with 4 symmetric ones, and the force that one alone then leaves was taken out of the other two methods' first relaxations. Its distances and stretching constants are given for the large supercell in r²SCAN, and for the small one in the other two.", "In each of those, force constants were calculated for the guest and its first neighbours, and for any far-moved or spin-bearing atoms and their neighbours, by moves of ±0.02 Å, with symmetry used for equivalent atoms. In r²SCAN's small supercell that was done for the nearest 17 atoms, out to about the second neighbours, and every method takes the outer ones' part from there. HSE06 and PBEsol take the change from the small supercell to the large one from r²SCAN. Further out, to about 9 Å, the change in the force constants comes from the defect's strain and the pure crystal's third-order constants.", "Each phonon's rate of scattering is the T-matrix's, which holds to all orders for one defect in an endless crystal (after Mingo and others, 2010). It's averaged over the defect's orientations, multiplied by the concentration, and added to the phonon's other rates. A rate that is given for a frequency is a weighted mean over the phonons within about 12% of it, each scaled to it as the fourth power (or within about 20% and as the square, for the pure crystal's). So near a sharp resonance it can be far from the rate at that very frequency. Mass and bonds interfere, so their separate parts don't add up to the whole. A resonance here is a frequency at which one scattering channel's phase shift rises through an odd multiple of π/2, where that channel scatters as strongly as it can. It may be sharp or very broad, and is counted only if the shift goes on by at least 0.1π before it falls back. The shifts are found with the crystal's spectrum smoothed over about 0.2% of its highest frequency, so a resonance that needs a sharper feature of that spectrum, such as a flat band's edge, isn't counted. In 200 tests on coarser grids of frequencies and wavevectors, 96% gave the same result within 3%. In the others the lowest resonance moved by up to 60%, or was found on only one grid.", "The pure crystal was relaxed in each method, at 0 K and with no thermal expansion. HSE06's was relaxed in r²SCAN with the hybrid's change in the forces and stress added, as found in a supercell of 64 atoms.", "Its harmonic force constants come from moving each atom by ±0.02 Å, in r²SCAN in a supercell of 216 atoms. HSE06's and PBEsol's are those, plus the method's own difference from r²SCAN in 64 atoms. Each supercell has one k-point, away from Γ, and a cutoff of 420 eV. The dipoles' long-range part has VASP's Born charges in PBEsol, and the electronic permittivity in r²SCAN from our DFT code.", "Its third- and fourth-order constants were fitted to the forces in small, randomly shaken supercells, in r²SCAN and in PBEsol. HSE06 has no fit of its own. It takes r²SCAN's, with the third order multiplied by 1.04, the ratio of the two methods' cubic forces in one shaken supercell.", "The conductivity is the lattice's alone, with three-phonon, four-phonon and natural isotope scattering, and is a mean over directions unless one is named. Relaxation times were summed over a mesh of 29,791 wavevectors, except in the three lowest branches, which our own script summed over 6,000 distinct ones that crowd towards Γ. There the three- and four-phonon rates are interpolated, with the three-phonon ones near Γ calculated on meshes two and four times as fine. For longer waves than were calculated, both are taken to fall as the square of the frequency. What the full solution of the Boltzmann equation adds to the relaxation times' result was taken from a mesh of 9,261 wavevectors, and the tunnelling between branches was added."], "known_error": "This method missed our pass mark against measurements at 300 K. For 11 impurities that give few free carriers, r²SCAN's added thermal resistivity is typically off by a factor of 1.6, either way, where the mark was 1.5. The worst three are off by 2.5 to 3, and the conductivity itself typically by 22%. Of 21 pairs of their samples that differ clearly, 15 are in the right order. A twelfth impurity gave no result. It's much worse for dopants that give free carriers. For five in Si, 3C-SiC and GaN, the measured added resistivity is typically four times r²SCAN's, and can be far more, probably because the carriers' own scattering is left out. So these values aren't those of a crystal with that many free carriers. The change in the force constants is cut off beyond the nearest atoms, in every method alike. Against r²SCAN's own forces for a frozen sound wave, on ten dopants, that put the bonds' part of the scattering off by about 10% in the middle of the acoustic band, and by a typical factor of 1.5 (2.7 at worst) at the lowest frequencies tested, either way. Against published calculations of 12 defects, r²SCAN's added resistivity is within 40% for nine. For three shallow dopants it's about two to four times smaller than theirs, which we haven't explained."}, "results": {"r²SCAN": {"mean_conductivity_at_300_K_without_free_carriers_W_per_m_K": {"pure": 452, "1e17 per cm³": 442, "1e18 per cm³": 390, "1e19 per cm³": 258, "1e20 per cm³": 108, "1e21 per cm³": 34.1}, "defects_per_cm3_that_lower_it_by": {"a tenth": 6.4e+17, "half": 1.6e+19}, "with_1e20_defects_per_cm3": {"fall_at_300_K_percent": 76, "added_thermal_resistivity_at_300_K_m_K_per_kW": 7.0, "conductivity_at_300_K_with_part_of_the_scattering_W_per_m_K": {"the change of mass alone": 184, "the change of the bonds alone": 123}, "other_conductivities_W_per_m_K": {"at 200 K": {"pure": 903, "with_defects": 163}, "at 400 K": {"pure": 297, "with_defects": 85.6}, "at 600 K": {"pure": 177, "with_defects": 63.7}, "with boundaries that limit free paths to 20 nm, at 300 K": {"pure": 34.1, "with_defects": 23.7}, "with boundaries that limit free paths to 100 nm, at 300 K": {"pure": 105, "with_defects": 45.6}, "with boundaries that limit free paths to 1000 nm, at 300 K": {"pure": 272, "with_defects": 66.9}}, "below_which_half_of_the_heat_is_carried_by_relaxation_times_at_300_K": {"frequency_THz": {"pure": 5.7}, "free_path_nm": {"pure": 540}}, "mean_scattering_rates_of_phonons_at_300_K_per_ns": {"1.5 THz": {"by_the_defects": 0.86, "by_their_mass_alone": 0.089, "by_their_bonds_alone": 0.76, "in_the_pure_crystal": 2.3}, "2 THz": {"by_the_defects": 3.2, "by_their_mass_alone": 0.31, "by_their_bonds_alone": 2.8, "in_the_pure_crystal": 4.8}, "3 THz": {"by_the_defects": 32, "by_their_mass_alone": 2.1, "by_their_bonds_alone": 25, "in_the_pure_crystal": 7.2}, "4 THz": {"by_the_defects": 300, "by_their_mass_alone": 11, "by_their_bonds_alone": 170, "in_the_pure_crystal": 6.8}, "6 THz": {"by_the_defects": 230, "by_their_mass_alone": 190, "by_their_bonds_alone": 170, "in_the_pure_crystal": 15}, "8 THz": {"by_the_defects": 150, "by_their_mass_alone": 85, "by_their_bonds_alone": 150, "in_the_pure_crystal": 36}}}, "lowest_resonance": {"frequency_THz": 4.3}, "the_guest's_neighbours": [{"to": "2 P", "distance_Å": 2.08, "stretching_constant_eV_per_Å2": 13.6}, {"to": "2 P", "distance_Å": 2.14, "stretching_constant_eV_per_Å2": 9.2}], "B's_neighbours_in_the_pure_crystal": [{"to": "4 P", "distance_Å": 1.96, "stretching_constant_eV_per_Å2": 9.3}], "principal_stiffnesses_against_moving_that_atom_alone_eV_per_Å2": {"Ni": [14.8, 15.1, 26.4], "B in the pure crystal": [19.9, 19.9, 19.9]}}, "HSE06": {"no_result": "Relaxed in HSE06 with one k-point, an atom moved 0.36 Å from its place in r²SCAN. But with the effect of 4 symmetric k-points added, as found in r²SCAN, the structure that it reached lies 0.586 eV above its unrelaxed start. This defect's state depends on the k-points, though, and the symmetric ones can then hide a real distortion. So we can't tell whether that move is real, and no values are given."}, "PBEsol": {"no_result": "By the symmetry of its structure in PBEsol, some of the guest's principal stiffnesses should be equal, but they came out 64% apart. So the force constants that PBEsol takes from r²SCAN don't fit that structure, and no values are given."}}, "agreement": "Fewer than two methods gave a result, so there's nothing to compare.", "structure": {"host": {"cell_in_Å": {"r²SCAN": {"a": 4.532}, "HSE06": {"a": 4.516}, "PBEsol": {"a": 4.521}}, "sites_in_r²SCAN": [["B", "4a", 0.0, 0.0, 0.0], ["P", "4c", 0.25, 0.25, 0.25]], "starting_structure": "a measured one from the Crystallography Open Database"}, "the_guest's_place_in_r²SCAN_as_fractions_of_the_cell": [0.959, 0.999, 0.001], "nearby_atoms_in_r²SCAN_in_Å_from_the_guest_with_x_along_a_and_y_in_the_plane_of_a_and_b": [["Ni", 0.0, 0.0, 0.0], ["P", -0.98, -1.3, 1.3], ["P", -0.95, 1.31, -1.31], ["P", 1.36, 1.18, 1.15], ["P", 1.36, -1.15, -1.18], ["B", -2.07, 0.01, -2.29], ["B", -2.07, 2.29, -0.01], ["B", -2.09, -2.3, 0.01], ["B", -2.1, -0.01, 2.3], ["B", 0.16, -2.26, -2.27], ["B", 0.16, 2.27, 2.26], ["B", 2.44, -0.01, 2.26], ["B", 2.44, -2.26, 0.01], ["B", 0.18, -2.36, 2.36], ["B", 2.45, 2.28, -0.02], ["B", 0.2, 2.37, -2.37], ["B", 2.45, 0.02, -2.28]]}, "notes": {"on all the methods": ["These values are for this defect alone, spread at random, with no clusters or precipitates. The higher concentrations may be far more than the crystal can dissolve.", "A charged defect comes with free carriers or with other defects that balance its charge, and their own scattering is left out, as is any heat that carriers conduct. For a shallow dopant, the free carriers can scatter more than the dopant does.", "Spin–orbit coupling is left out.", "In r²SCAN, the added resistivity at 1e20 per cm³ changes by 0.56% without the finest mesh of wavevectors, by relaxation times, and by 3.9% if the second neighbours' own force constants come from the strain alone.", "The pure crystal's own force constants and scattering rates were calculated once beforehand, in 77 core-hours, which the runs below leave out.", "VASP prints its BRMIX warning once in a charged cell's first, rough run, since that starts from neutral atoms' density. That one is harmless."]}, "run_times": ["r²SCAN relaxation in VASP, 3 runs (64 atoms): 241 to 642 s each on 32 vCPUs (AMD EPYC, Intel Xeon).", "r²SCAN relaxation in VASP, 6 runs (64 to 216 atoms): 180 to 5,859 s each on 16 vCPUs (AMD EPYC, Intel Xeon).", "r²SCAN force constants in VASP, 6 runs (64 to 216 atoms): 455 to 2,249 s each on 16 vCPUs (AMD EPYC, Intel Xeon).", "the change in the force constants, and the supercell's stability, 7 runs: 1 to 2 s each on 4 vCPUs (AMD EPYC, Intel Xeon).", "the T-matrix, and the Boltzmann equation in phono3py, 3 runs: 283 to 448 s each on 16 vCPUs (AMD EPYC, Intel Xeon).", "the scattering's phase shifts, for any resonances, 3 runs: 81 to 100 s each on 16 vCPUs (AMD EPYC).", "HSE06 relaxation in VASP, 6 runs (64 atoms): 465 to 1,657 s each on 16 vCPUs (AMD EPYC, Intel Xeon).", "HSE06 force constants in VASP (64 atoms): 4,957 s on 16 vCPUs (AMD EPYC).", "PBEsol relaxation in VASP, 4 runs (64 atoms): 46 to 281 s each on 16 vCPUs (AMD EPYC, Intel Xeon).", "PBEsol force constants in VASP, 3 runs (64 atoms): 92 to 348 s each on 16 vCPUs (AMD EPYC, Intel Xeon).", "PBEsol relaxation in VASP, 2 runs (64 atoms): 66 to 199 s each on 32 vCPUs (AMD EPYC)."]}